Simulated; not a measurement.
{"step": "Ni(CO)3* → Ni(CO)2* + CO*", "face": "NiAl(110)", "about": "Part of a network of reactions for the thermal atomic layer deposition of NiAl on itself. The slab was cut from the crystal at rev-vdW-DF2's lattice (a = 2.881 Å), and is 6.2 Å thick, with its lowest 50% of atoms held and Al and Ni outermost. In rev-vdW-DF2 it had the lowest surface energy of 8 endings of 5 low-index faces that aren't polar, each in its smallest cell, at chemical potentials midway between those of the film's equilibria with its two neighbouring solids. In rev-vdW-DF2's tests of this slab with Cl, CO and an adatom, a finer k-mesh than the energies' moved an energy of adsorption by up to 0.02 eV (1.2%), a wider cell (where the site was the same) by 0.01 eV (1.1%), and more held layers by 0.04 eV (2.9%), where the percentages are of those energies' mean size.", "method": "Plane-wave PAW DFT in our DFT code. rev-vdW-DF2 made the structures and vibrations, from starts that learned potentials proposed, and r²SCAN+rVV10, optB88-vdW and RPBE are single points on those structures. optB88-vdW is close kin to rev-vdW-DF2, so their agreement shows little, and RPBE has no dispersion, so it binds large fragments too weakly. A star marks what is adsorbed. Each fragment is alone in its cell on a clean face, where a film that grows is crowded and rough. Energies are electronic, with no zero-point energy unless they say so. The slab is Al32Ni32, with its lowest 32 atoms held, in a cell of 0.94 nm² by 25 Å, with a dipole correction. Its k-mesh is 2×2 shifted for structures and 3×3 for energies, which are extrapolated from a Gaussian smearing of 0.2 eV. Each energy had a search for lower electronic states. rev-vdW-DF2's also tested for a magnet, and the other methods have spin only where it found one. Wavenumbers are with the slab held still, so by the reduced mass the stretch of a bond to one of its atoms is too low, by up to about half where that atom is much the lighter. Reactants and products are each at their lowest found, and apart, from runs that aren't among those timed here. Atoms count as bonded within 1.22 times the sum of their covalent radii plus 0.1 Å, and hollows of different stacking aren't told apart.", "search": "The learned potential PET-MAD began 18 scans and 40 guesses with the bonds half made, and refined the lowest, which it also tried at 24 other places. Another learned potential climbed from 32 copies of the lowest tops. DFT tried 2 of the lowest paths, and a lower one may exist. Moves between sites and conformers are taken to be faster than the step. One calculator jumped between all these structures, which is the likely cause of any warning on its trajectory's energy.", "known_errors": ["Against 15 barriers of small molecules on Ru, Rh, Ir and NiAl, derived from measurements (three are those of functionals that match molecular beams, one of them RPBE), the mean absolute error was 0.41 eV (46% of the mean size) in rev-vdW-DF2, 0.50 (55%) in r²SCAN+rVV10, 0.35 (39%) in optB88-vdW and 0.16 (18%) in RPBE. On average rev-vdW-DF2 put the 7 from the gas 0.56 eV (77%) too low, the 5 splittings on the surface 0.29 eV (31%) too low and the 3 recombinations 0.28 eV (22%) too high. In rev-vdW-DF2, 29 differences between them of over 0.2 eV (0.87 on average) were 58% off, and 86% had the right sign. So rev-vdW-DF2 missed our pass mark (0.2 eV and 25%, with differences under 50% off and 85% right in sign). RPBE met it. Trends between faces are barely tested. No measured case had a halogen, a precursor or a large ligand, or was on Mo or a silicide.", "In all 26 whole reactions that were checked against tabulated enthalpies (of metal halides, carbonyls and RuO₄), all four methods put the way from the gaseous precursor to the film too far uphill, by a mean 1.6 to 1.9 eV a molecule (47% to 57% of the mean size). Their spread doesn't show this error, and how it's shared among the steps is unknown.", "A random 162 steps were searched again on PET-MAD alone, about three times as hard and from another seed. In rev-vdW-DF2 its top was over 0.1 eV lower (about 14% of a typical barrier) in 24, and that much higher in 11. Only 10 of the lower ones were converged saddles that lead to the products, and those were at most 0.5 eV lower.", "As a test of the program alone, VASP made r²SCAN+rVV10 single points on the same structures for 1099 steps of smaller fragments without spin. Its barriers differed from our DFT code's by a mean 0.004 eV (0.6% of their mean size), and by at most 0.03."], "outcome": "The top is a saddle that was converged on DFT's forces, with a negative curvature along its mode. DFT relaxations from its two sides gave the structures before and after it. Those could stop at 0.05 eV/Å, so either may be a shelf and no true minimum.", "top_above_the_reactants_eV": {"rev-vdW-DF2": 0.28, "r²SCAN+rVV10": 0.28, "optB88-vdW": 0.28, "RPBE": 0.29, "range": "0.01 eV, 4% of their mean size (0.00 eV without RPBE)"}, "reaction_energy_eV": {"rev-vdW-DF2": -0.02, "r²SCAN+rVV10": 0.02, "optB88-vdW": -0.04, "RPBE": -0.12, "range": "0.14 eV, of values near zero (0.06 eV without RPBE)", "signs": "too near zero to tell"}, "rates": {"about": "By transition-state theory, at kT/h over the highest in free energy of the top and the two sides, with no tunnelling, diffusion or count of equivalent paths. Where two fragments meet, a constant is per site, and is to be multiplied by both coverages. The adsorbate's atoms vibrate harmonically on a rigid slab, with imaginary modes and those under 50 cm⁻¹ raised to that, which understates the entropy of what is loosely bound.", "°C": [200, 300, 400], "forward": {"rev-vdW-DF2_zero_point_change_to_the_top_eV": -0.02, "rev-vdW-DF2_prefactor_over_the_top_at_300_°C_per_s": "3.9e+12", "log10_rate_constant_per_s": {"rev-vdW-DF2": [9.8, 10.3, 10.7], "r²SCAN+rVV10": [9.7, 10.2, 10.6], "optB88-vdW": [9.8, 10.3, 10.6], "RPBE": [9.7, 10.2, 10.6], "range": [0.1, 0.1, 0.1], "range_without_RPBE": [0.1, 0.1, 0.1]}}, "backward": {"rev-vdW-DF2_zero_point_change_to_the_top_eV": -0.01, "rev-vdW-DF2_prefactor_over_the_top_at_300_°C_per_s": "8.6e+11", "log10_rate_constant_per_s": {"rev-vdW-DF2": [8.9, 9.5, 9.8], "r²SCAN+rVV10": [9.3, 9.7, 10.1], "optB88-vdW": [8.6, 9.2, 9.6], "RPBE": [7.7, 8.5, 9.0], "range": [1.6, 1.2, 1.1], "range_without_RPBE": [0.7, 0.5, 0.5]}}}, "in_rev-vdW-DF2": {"apart": {"Ni(CO)3*": "Ni to 2 Al and 2 Ni; C to 1 Ni (×2)", "Ni(CO)2*": "Ni to 2 Al and 2 Ni; C to 1 Ni", "CO*": "C to 1 Ni"}, "along_the_path": {"before": {"eV_against_the_top_on_the_structures_mesh": -0.27, "parting_Ni1–C2_Å": 1.95, "bonded": "Ni to 2 Al and 2 Ni; C to 1 Ni (×2)"}, "top": {"eV_against_the_top_on_the_structures_mesh": 0.0, "parting_Ni1–C2_Å": 2.75, "bonded": "Ni to 2 Al and 2 Ni; C to 1 Ni (×2)"}, "after": {"eV_against_the_top_on_the_structures_mesh": -0.07, "parting_Ni1–C2_Å": 3.21, "bonded": "Ni to 2 Al and 2 Ni; C to 2 Ni; C to 1 Ni"}}, "at_the_top": {"bonds_to_the_slab_Å": {"Ni1–Ni(s)": [2.36, 2.48], "Ni1–Al(s)": [2.5, 2.68], "C2–Ni(s)": [1.77], "C6–Ni(s)": [1.91]}, "own_bonds_Å": {"C2–O3": 1.17, "Ni1–C4": 1.78, "C4–O5": 1.15, "Ni1–C6": 1.86, "C6–O7": 1.18}, "bader_charge_e": -0.97, "bader_charges_e": {"Ni1": -0.07, "C2": 0.68, "O3": -1.09, "C4": 0.95, "O5": -1.09, "C6": 0.74, "O7": -1.09}, "work_function_eV": {"clean": 4.89, "with_it": 5.4}, "d_band_centre_of_the_bonded_atoms_when_clean_eV": -1.53, "largest_move_of_a_slab_atom_Å": 0.38, "wavenumbers_cm-1": "86i 22 53 68 84 113 117 158 222 252 340 359 363 401 412 445 478 496 1822 1870 2039", "structure_Å": "Ni1 0.00 0.00 1.72; C2 -1.72 -2.14 1.55; O3 -2.04 -2.57 2.60; C4 0.07 -0.64 3.38; O5 0.19 -1.02 4.46; C6 0.94 1.58 1.94; O7 1.36 2.27 2.80; Al(s) 1.48 -1.15 0.06; Al(s) -1.77 1.14 0.07; Ni(s) -1.17 -1.40 0.04; Ni(s) 0.83 1.45 0.04"}}, "run_times": ["a search for a fragment's poses with the learned potential PET-MAD (71 atoms): 663 s on 16 vCPUs (AMD EPYC).", "a search for a step's saddles with the learned potential PET-MAD (71 atoms): 1,011 s on 16 vCPUs (AMD EPYC).", "rev-vdW-DF2 search for a saddle and its ends in our DFT code, with the learned potential PET-MAD choosing the steps, 2 runs (71 atoms): 312 to 325 s each on 16 vCPUs (AMD EPYC).", "rev-vdW-DF2 relaxation of a slab in our DFT code (64 atoms): 23 s on 16 vCPUs (AMD EPYC).", "rev-vdW-DF2 single point on a slab in our DFT code, with a search for lower electronic states, 3 runs (64 to 71 atoms): 12 to 200 s each on 16 vCPUs (AMD EPYC).", "r²SCAN+rVV10 single point on a slab in our DFT code, with a search for lower electronic states, 2 runs (64 to 71 atoms): 68 to 99 s each on 16 vCPUs (AMD EPYC).", "optB88-vdW single point on a slab in our DFT code, with a search for lower electronic states, 2 runs (64 to 71 atoms): 25 to 52 s each on 16 vCPUs (AMD EPYC).", "RPBE single point on a slab in our DFT code, with a search for lower electronic states, 2 runs (64 to 71 atoms): 17 to 27 s each on 16 vCPUs (AMD EPYC).", "searches for saddles and their ends with a learned potential, and not DFT (71 atoms): 13 s on one shared H100.", "rev-vdW-DF2 force constants of an adsorbate by finite differences in our DFT code, 2 runs (71 atoms): 228 to 267 s each on 16 vCPUs (AMD EPYC)."]}